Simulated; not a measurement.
{"formula": "SnSe2", "space_group": "P-3m1", "property": "relaxed structure and ground state", "method": {"name": "r²SCAN0", "program": "dft", "in_general": "The crystal is relaxed with density functional theory in a plane-wave PAW code, using r²SCAN0, a hybrid of r²SCAN with a quarter of exact exchange, with spin. DFT starts from a learned potential's guess (PET-MAD or PET-OMat) where that lies near the starting structure, and from the starting structure too where the guess goes far. A few collinear magnetic orders are tried wherever a moment survives, and the relaxation keeps the starting symmetry unless such an order lowers it. All this is at 0 K, for perfectly ordered crystals, without zero-point energy, spin–orbit coupling, a Hubbard U or long-range dispersion forces. Here r²SCAN relaxes each crystal first and searches its magnetic orders. r²SCAN0 then relaxes it again on a coarser k-mesh, and its energy is corrected to the usual mesh by the change that r²SCAN shows between the two. In HSE06, where we tested it, that leaves an error of about 2 meV per atom in an insulator, and up to 20 in a metal. Where both functionals give a crystal no moments and a gap of over 0.15 eV, and r²SCAN shows that the coarser mesh displaces its structure, that is corrected in the same way."}, "structure": {"cell": {"a": 3.81, "c": 6.567}, "sites": [["Sn", "1a", 0, 0, 0], ["Se", "2d", "1/3", "2/3", 0.2365]], "relaxed_in": "r²SCAN0", "starting_structure": "a measured one from the Crystallography Open Database", "before_relaxation": {"space_group": "P-3m1", "cell": {"a": 3.811, "c": 6.136}, "sites": [["Sn", "1a", 0, 0, 0], ["Se", "2d", "1/3", "2/3", 0.249]]}}, "values": {"volume_Å3_per_atom": 27.51, "density_g_per_cm3": 5.57, "formation_energy_eV_per_atom": -0.434, "band_gap_eV": 2.27, "least_direct_gap_eV": 2.76, "magnetic_order": "none"}, "measured": ["Measured at an unlisted temperature: a = 3.811 Å and c = 6.136 Å (Liu and Chang, Journal of Alloys and Compounds, 1992; COD 1548807). The relaxed volume is 7.0% larger. In the measured cell, the relaxed fractional coordinates put every atom within 0.08 Å of its measured place."], "notes_on_the_results": {"notes": ["Relaxed SnSe₂: space group P-3m1, 3 atoms in the primitive cell, 27.51 Å³ per atom, 5.57 g/cm³", "Neighbours: Sn has 6 Se at 2.69 Å [SnSe₆ octahedron]. Se has 3 Sn at 2.69 Å. The shortest Sn–Sn distance is 3.81 Å.", "The strongest bonds, judged by their lengths, form layers, and the shortest contact between those is Se–Se at 4.10 Å.", "Formation energy: −0.434 eV per atom, from grey Sn (space group Fd-3m) and trigonal Se (space group P3_121).", "Magnetism: no moments.", "r²SCAN had relaxed the crystal to 27.79 Å³ per atom.", "Band gap (r²SCAN0): 2.27 eV, indirect, from a point near k = (0.15, 0, 0.14) to a point near k = (0, 0.48, 0.38). The least direct gap is 2.76 eV, at a point near k = (0, 0.47, 0.31). On this structure r²SCAN's gap is 1.08 eV, and its least direct gap is 1.51 eV. Here k is in the reciprocal axes of the conventional cell."]}, "run_times": {"this_calculation": ["r²SCAN single point, 5 runs (3 atoms): from 3 s (75 k-points) to 5 s (576 k-points) on 4 vCPUs (AMD EPYC), summing to 19 s.", "r²SCAN relaxation, 4 runs (3 atoms): from 4 s (75 k-points, 6 steps) to 10 s (576 k-points, 8 steps) on 4 vCPUs (AMD EPYC), summing to 27 s.", "r²SCAN0 relaxation (3 atoms, 75 k-points, 8 steps): 17 s on 16 vCPUs (AMD EPYC).", "r²SCAN0 single point (3 atoms, 75 k-points): 11 s on 16 vCPUs (AMD EPYC).", "r²SCAN single point with band energies, 3 runs (3 atoms, 144 k-points): from 4 s (bands at 59 k-points) to 5 s (bands at 126 k-points) on 4 vCPUs (AMD EPYC), summing to 13 s.", "r²SCAN0 single point with band energies (3 atoms, 196 k-points, bands at 3 k-points): 9 s on 16 vCPUs (AMD EPYC).", "Together these used 14 vCPU-minutes."]}}